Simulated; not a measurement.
{"formula": "V3FeCo4", "space_group": "Amm2", "property": "magnetic ground state among collinear orders", "method": {"name": "r²SCAN", "program": "dft", "known_error": "On metals of V to Ni other than oxides and halides in our tests, it told rightly whether a magnet has a net moment or is an antiferromagnet in 82 of 96, made strong magnets' net moments 14% too large on average, and gave moments to 13 of 22 that have no magnetic order. Its competing phases and elements may have used any of our builds. Put on one zero, their energies agreed within 0.13 meV per atom in nine of ten, but about one magnetic run in fifty ended in another state."}, "notes": ["The moments are spins alone, and a site's is that within a sphere whose radius is about 0.4 of its atom's shortest bond.", "A label such as V1 counts that element's sites, in the structure's order.", "The polarisation is averaged over about 0.1 eV.", "Moments that are too large can reverse the polarisation's sign, as they do in iron.", "r²SCAN puts the magnetic metals Cr, Fe and Co too low in energy beside many of their compounds, so one that has been made can seem unstable, most of all where that element is among its competing phases.", "In our tests r²SCAN made most magnetic metals' net moments too large, a few by over half. A weak moment can be several times too large, and even a large one may not be real."], "caution": "Some of these results are doubtful; see the notes after them.", "structure": {"cell": {"a": 3.97, "b": 7.575, "c": 6.199}, "sites": [["V", "2a", 0, 0, 0], ["V", "4e", 0.5, 0.222, 0.4989], ["Fe", "2b", 0.5, 0, 0.7847], ["Co", "2a", 0, 0, 0.5011], ["Co", "2b", 0.5, 0, 0.2175], ["Co", "4d", 0, 0.2486, 0.2502]], "relaxed_in": "r²SCAN", "starting_structure": "a calculated one from the Alexandria database"}, "values": {"magnetic_order": "ferrimagnetic", "kind_of_order_is_decided_in_this_method": true, "net_moment_μB_per_formula_unit": 3.59, "magnetisation_T": 0.45, "site_moments_μB": {"V1": 0.65, "V2": 0.5, "Fe": -1.73, "Co1": 1.7, "Co2": -1.14, "Co3": 1.52}, "spin_polarisation_at_fermi_level_percent": 53, "list_of_orders": [{"order": "the ground state's order (spins opposed in all of the Fe–V1 pairs at 2.37 Å, all of the Co2–V1 pairs at 2.42 Å, all of the Fe–V2 pairs at 2.42 Å, none of the Co1–Co3 pairs at 2.45 Å and none at 2.48 Å)", "energy_meV_per_magnetic_atom": -8.7}, {"order": "spins opposed in all of the Fe–V1 pairs at 2.37 Å, all of the Co2–V1 pairs at 2.42 Å, all of the Fe–V2 pairs at 2.42 Å, all of the Co1–Co3 pairs at 2.45 Å and all at 2.48 Å", "energy_meV_per_magnetic_atom": -4.5}, {"order": "spins opposed in all of the Fe–V2 pairs at 2.42 Å, none of the Co1–Co3 pairs at 2.45 Å and none at 2.48 Å (0.5 μB on only 2/3 of the V)", "energy_meV_per_magnetic_atom": 0}, {"order": "Co opposed to Fe (spins opposed in all of the Fe–V1 pairs at 2.37 Å, none of the Co2–V1 pairs at 2.42 Å, none of the Co1–Co3 pairs at 2.45 Å and none at 2.48 Å) (0.6 μB on only 1/3 of the V)", "energy_meV_per_magnetic_atom": 1.7}]}, "ground_state": {"method": "r²SCAN", "program": "dft", "energy_above_hull_meV_per_atom": 153}, "notes_on_the_results": {"notes": ["By their coarse meshes of k-points, the list's energies can be several meV off.", "The crystal's relaxation moved far from the starting structure.", "The crystal's relaxation began in space group Pmn2_1 with 16 atoms in the primitive cell, and ended within 0.03 Å of the higher symmetry of space group Amm2.", "Spins are opposed in all of the Fe–V1 pairs at 2.39 Å and in all of the Co2–V1 pairs at 2.40 Å.", "This is the lowest state found from 92 collinear starts. The list's distances and energies, per V or Fe or Co atom, are from rougher runs with fewer k-points, on one structure close to the final one. With the two compared states relaxed and with the full k-points, this state lies 51 meV per V or Fe or Co atom below the state that parallel spins led to. Some spins of a parallel start turned over by themselves, so there is no relaxed parallel state to compare with. The list leaves out further states, from +0.5 up.", "This order ends lower than in the list, after a relaxation that strains the crystal by up to 2.4% and shifts atoms by up to 0.05 Å."]}}